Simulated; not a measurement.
{"formula": "Tb7NiI12", "space_group": "R-3", "property": "orbital make-up of the electronic states", "method": {"name": "r²SCAN+rVV10, with Löwdin's projections of the states", "program": "our DFT code", "known_error": "In our tests on 61 crystals, our DFT code and VASP agreed within 0.05 eV on a centre and 1 point on a share nine times in ten, but another choice of orbitals often changes a share by 10 to 60% of itself, and typically moves a centre by 0.1 eV, or by 0.3 for an early metal's d and 0.7 for a metal's p."}, "notes": ["Our DFT code projects the states on free atoms' orbitals, made orthogonal by Löwdin's method, and our own script averages over energy, so counts and shares are approximate.", "A shell's centre is the mean energy of the middle 80% of its filled states, over all its element's atoms, and its marks are the means around their 10% and 90% points. Its count includes its share of the bonds, so a formally empty shell has one too.", "Energies are from the valence-band top, and states are counted down to −12 eV, or −17 for Tb 5d and I 5p. A shell may have gaps between its marks, so its centre is a mean and needn't be a level. Weight in a distant band can pull a mark far out, and the centre too.", "The shares of the highest filled and the lowest empty state are means over any states that are degenerate with them. Those within 0.3 eV can differ, since a flatter band nearby can outweigh that state.", "The rest of the states lies in shells that aren't named, such as most elements' outer s, or in no orbital, as between the atoms. Most metals' empty p shells aren't projected on, so their neighbours' counts and shares take in part of that weight.", "The d shell of Tb is wide enough to take in part of the neighbours' states, so its weight in the filled states can be too high.", "These states are calculated without spin–orbit coupling, which would split I 5p, and could mix or swap the make-up of the band edges.", "The remaining notes are on the crystal's structure and ground state.", "Tb is calculated as trivalent, with its 4f electrons held in the core, so their moment and levels are left out. Its PAW file is pslibrary's, regenerated with an added f projector that was set by agreement with VASP.", "The ground state leaves out spin–orbit coupling, which may narrow or close its gap.", "r²SCAN+rVV10 can choose the wrong magnetic order, or give one to a crystal that really has none."], "caution": "The crystal's structure or ground state is in some doubt; see the notes after the results.", "values": {"filled_shells": {"Tb 5d": {"electrons_per_atom": 2.1, "centre_eV": null, "lower_mark_eV": null, "upper_mark_eV": -0.4}, "Ni 3d": {"electrons_per_atom": 8.6, "centre_eV": -2.67, "lower_mark_eV": -2.8, "upper_mark_eV": -2.6}, "I 5p": {"electrons_per_atom": 5.3, "centre_eV": -4.42, "lower_mark_eV": -5.6, "upper_mark_eV": -3.3}}, "shares_within_0.3_eV_of_the_valence_band_top_percent": {"Tb 5d": 78, "I 5p": 11, "Ni 3d": 4, "the rest": 7}, "shares_within_0.3_eV_of_the_conduction_band_bottom_percent": {"Tb 5d": 78, "I 5p": 8, "Ni 3d": 8, "the rest": 6}, "shares_of_the_highest_filled_state_percent": {"Tb 5d": 78, "I 5p": 13, "the rest": 9}, "shares_of_the_lowest_empty_state_percent": {"Tb 5d": 78, "Ni 3d": 12, "I 5p": 4, "the rest": 6}}, "structure": {"cell": {"a": 15.399, "c": 10.468}, "sites": [["Tb", "3a", 0, 0, 0], ["Tb", "18f", 0.0435, 0.1563, 0.3552], ["Ni", "3b", 0, 0, 0.5], ["I", "18f", 0.0181, 0.5864, 0.1618], ["I", "18f", 0.0525, 0.1869, 0.8409]], "relaxed_in": "r²SCAN+rVV10", "starting_structure": "a calculated one from the Materials Project"}, "ground_state": {"method": "r²SCAN+rVV10", "program": "our DFT code", "energy_above_hull_meV_per_atom": 0, "magnetic_order_without_4f_moments": "antiferromagnetic", "kind_of_order_is_decided_in_this_method": false}, "notes_on_the_results": {"notes": ["Part of Tb 5d lies far down, among the s bands, which pull its lower mark down to −8.9 eV, and can pull its centre too, which comes out at −3.10 eV, so neither is given as a value.", "The remaining notes are on the crystal's structure and ground state.", "The magnetic order is undecided, since the lowest states are too close to rank with confidence. The spins lie 9.6 Å or more apart and hardly couple, so they would be paramagnetic at all but the lowest temperatures.", "In r²SCAN+rVV10, a gap as narrow as this crystal's is often half the real one, or less."]}, "run_times": {"this_property": ["Our DFT code, r²SCAN+rVV10 single point with density of states (40 atoms, 48 k-points, 168-point k-mesh for the density of states, spin-polarised): 21 min on 16 vCPUs (AMD EPYC)."]}}